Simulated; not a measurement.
{"series": "Knocking Cl, kicked with any ligands of its own, off bare Si(100), with buckled dimers (p(2×2)), along the normal, after a modification (added HCl)", "what_changes": "the coverage, and with it the site", "about": "These values are gathered from the members' own records, and the series may have further members that aren't given here. A pair of members is compared in the methods that have both. The methods disagree on it if two put it in opposite orders, each by more than any stated margin, and it's otherwise too close to tell if one is within that margin. Signs are counted likewise. A percentage is null where the mean size is within the margin. Agreement between methods doesn't show that they're right.", "quantities": [{"quantity": "the least kick that takes it off, in eV", "methods_and_checks": ["Molecular dynamics in r²SCAN in VASP, on few k-points, with each threshold found to within 3%. Where surfaces are compared, each has one site, chosen for its few bonds to the host, and beside a foreign atom if any is. It needn't be the easiest site. A group's atoms all get the same velocity, and the threshold for a recoil of just one of them could be quite different. A sample was searched again in other functionals. Three thresholds in r²SCAN were checked against electron-beam damage. A threshold's largest part is the energy to free an atom, which was checked by 24 elements' cohesive energies, without zero-point or spin–orbit terms. In r²SCAN those are a mean of 0.36 eV (6%) off, and the differences between elements 0.51 eV (25%), of which 94% have the right sign. The three thresholds meet the marks that were set beforehand, but those differences miss theirs, of 20%, so a comparison between elemental solids is rough."], "members": [{"member": "1 in the cell, or 0.8 per nm²: Cl from atom 72, with 1 bond to Si", "r²SCAN": 4.95}, {"member": "2 in the cell, or 1.7 per nm²: Cl from atom 72, with 1 bond to Si", "r²SCAN": 4.94}, {"member": "4 in the cell, or 3.4 per nm²: Cl from atom 72, with 1 bond to Si", "r²SCAN": 4.98}, {"member": "6 in the cell, or 5.1 per nm²: Cl from atom 80, with 1 bond to Si", "note": "Its own record lists doubts.", "r²SCAN": 5.1}, {"member": "8 in the cell, or 6.8 per nm²: Cl from atom 53, with 1 bond to Si", "note": "Cl₃Si leaves.", "r²SCAN": 4.69}]}, {"quantity": "the frozen removal energy, in eV", "methods_and_checks": ["In VASP, on few k-points. The energy to take the kicked atoms far away with every atom frozen, theirs and the slab's, as single points on the r²SCAN structure. The slab and the free atoms are each neutral, and each the lowest that a few starting spins led to. The other methods start from r²SCAN's electronic states, and only rVV10 has long-range dispersion. Nothing relaxes, so it's more than a desorption energy. It can't be measured."], "members": [{"member": "1 in the cell, or 0.8 per nm²: Cl from atom 72, with 1 bond to Si", "r²SCAN": 4.11, "r²SCAN+rVV10": 4.2, "PBEsol": 4.35, "RPBE": 3.87, "HSE06": 4.13}, {"member": "2 in the cell, or 1.7 per nm²: Cl from atom 72, with 1 bond to Si", "r²SCAN": 4.11, "r²SCAN+rVV10": 4.21, "PBEsol": 4.38, "RPBE": 3.88, "HSE06": 4.13}, {"member": "4 in the cell, or 3.4 per nm²: Cl from atom 72, with 1 bond to Si", "r²SCAN": 4.12, "r²SCAN+rVV10": 4.22, "PBEsol": 4.38, "RPBE": 3.87, "HSE06": 4.13}, {"member": "6 in the cell, or 5.1 per nm²: Cl from atom 80, with 1 bond to Si", "note": "Its own record lists doubts.", "r²SCAN": 4.19, "r²SCAN+rVV10": 4.3, "PBEsol": 4.47, "RPBE": 3.93, "HSE06": 4.2}, {"member": "8 in the cell, or 6.8 per nm²: Cl from atom 53, with 1 bond to Si", "r²SCAN": 4.43, "r²SCAN+rVV10": 4.53, "PBEsol": 4.69, "RPBE": 4.13, "HSE06": 4.42}], "agreement": {"margin": 0.1, "all methods": {"on_each_member's_sign": {"agree": 5, "disagree": 0}, "on_each_pair's_order": {"agree": 4, "disagree": 0, "too_close_to_tell": 6}}, "r²SCAN+rVV10 against r²SCAN": {"on_each_member's_sign": {"agree": 5, "disagree": 0}, "on_each_pair's_order": {"agree": 4, "disagree": 0, "too_close_to_tell": 6}, "mean_difference": 0.1, "mean_absolute_difference_as_percent_of_the_mean_size": 2.4, "mean_absolute_difference_in_changes_between_members_as_percent_of_their_mean_size": 5.6}, "PBEsol against r²SCAN": {"on_each_member's_sign": {"agree": 5, "disagree": 0}, "on_each_pair's_order": {"agree": 4, "disagree": 0, "too_close_to_tell": 6}, "mean_difference": 0.262, "mean_absolute_difference_as_percent_of_the_mean_size": 6.2, "mean_absolute_difference_in_changes_between_members_as_percent_of_their_mean_size": 12.5}, "RPBE against r²SCAN": {"on_each_member's_sign": {"agree": 5, "disagree": 0}, "on_each_pair's_order": {"agree": 4, "disagree": 0, "too_close_to_tell": 6}, "mean_difference": -0.256, "mean_absolute_difference_as_percent_of_the_mean_size": 6.1, "mean_absolute_difference_in_changes_between_members_as_percent_of_their_mean_size": 22.2}, "HSE06 against r²SCAN": {"on_each_member's_sign": {"agree": 5, "disagree": 0}, "on_each_pair's_order": {"agree": 4, "disagree": 0, "too_close_to_tell": 6}, "mean_difference": 0.01, "mean_absolute_difference_as_percent_of_the_mean_size": 0.3, "mean_absolute_difference_in_changes_between_members_as_percent_of_their_mean_size": 9.7}}}]}